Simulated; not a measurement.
{"material": "amorphous SiO₂/largely crystalline HfO₂ with an oxide layer of 75% Nb and 25% Lu", "family": "dipole layers between amorphous silica and largely crystalline hafnia", "design": {"dopant": "Lu", "codopant": "Nb", "share": 75}, "added_cations_1e14_per_cm2": {"Lu": 1.81, "Nb": 5.44}, "method": "Learned potentials made this structure. NEP89 quenched the two films, and PET-MAD relaxed them, and then, with every mass set to 25 u, melted the middle of the stack at 5000 K, held it at 3200 K for 4.5 ps, cooled it to 1400 K in 9 ps and then to 100 K, and relaxed it. r²SCAN at 500 eV (PAW, Γ point, dipole correction) then relaxed it for up to 12 steps, towards 0.12 eV/Å. Atoms tagged 0 stayed where the potentials put them, and those tagged 2 moved as one body. The undoped stacks' and crystalline oxides' values were calculated beforehand in the DFT code, with the same PAW files. A threshold shift is the vacuum step of a blank, which is the same stack with a layer of HfO₂, less this stack's.", "check_against_measurements": "This method missed its check: for six elements, differences between mean shifts were 0.32 V off, where 0.25 was allowed and predicting no change gives 0.44. That supports a large change's direction, and not its size. The other quantities are unchecked. No measured shift was compared for Lu. No measured shift was compared for Nb.", "limits": "There is no silicon channel, gate metal or fixed charge, and the layer was put at the interface by hand. The potentials have no explicit long-range electrostatics. PET-MAD's energies favour large dipoles more than r²SCAN's do, so it probably exaggerates differences between layers. The slab's free faces can set its gap. The melt's height is fixed by an assumed volume for each oxide, which the added thickness mostly repeats.", "note": "This is one small glass. Its step scatters from glass to glass by 0.6 to 1.2 V, depending on the layer, so only the mean of many is a prediction. A state's shares are as the DFT code divides it among the atoms, and another division would give other shares.", "zero_of_the_shifts": "The blank only adds HfO₂ to HfO₂, which should shift nothing, yet its vacuum step lies 0.26 ± 0.05 V from that of the stack with no layer, for an unknown cause. So the zero of these shifts is unsure by about that much, and those from the blank were mostly more negative than the measured ones. This layer's mean shift is negative from the blank and positive from the stack with no layer, so the calculation doesn't show which way it moves a threshold.", "threshold_shift_of_all_cells_V": {"mean": -0.07, "standard_error": 0.066, "cells": 128, "mean_from_the_stack_with_no_layer": 0.194}, "r2SCAN": {"vacuum_step_hafnia_less_silica_eV": -3.309, "slab_gap_eV": 1.61, "highest_filled_state_shares": {"O": 0.92, "Si": 0.03, "Hf": 0.0, "Lu": 0.04, "Nb": 0.0}, "lowest_empty_state_shares": {"O": 0.3, "Si": 0.0, "Hf": 0.05, "Lu": 0.0, "Nb": 0.65}, "threshold_shift_V": 1.784, "largest_force_left_eV_per_angstrom": 0.104, "dopants": {"Lu": {"effective_coordination_number": 4.13, "oxygen_bond_angstrom": 2.142, "share_of_its_oxygens_on_Si": 0.89, "share_of_its_oxygens_on_Hf": 0.11}, "Nb": {"effective_coordination_number": 4.9, "oxygen_bond_angstrom": 1.949, "share_of_its_oxygens_on_Si": 0.12, "share_of_its_oxygens_on_Hf": 0.73}}, "Si_O_Si_bridges": 44, "oxygens_on_one_Si": 9, "O_O_bonds": 0}, "structure_from_the_learned_potentials": {"cell_angstrom": [10.5, 10.5, 30.0], "elements": "O Si Si O O O Si O O O O Si O Si Si O Si Si O O O Si Si O O O O O O O O O Si O O O Si Si O O O Si O O O O Si O Si O Si O O O O Si O O Si Si O O Si Si O O Si O Si O O O Hf O O Hf O O Hf O O O Hf Hf Hf O O Hf O O Hf O O Hf O O O Hf O O O O O O Hf Hf O O O O O O O O O O O Hf Hf O O O O O O Hf Hf O O Hf O O Hf Hf Hf O O O O Hf O Hf Hf Hf O O O O O O O O O O O Lu O O O Nb O Nb Nb O O Nb O Nb Nb Lu", "tags": "11011110011110101111101110110111100101000000001100000110011111001001000012212211222112212211122211111112211121121222122111212212221122222111122111111111111111111111111111", "positions_angstrom": [[1.878, 2.848, 9.76], [1.701, 8.02, 9.595], [0.545, 3.571, 9.033], [1.091, 9.13, 12.538], [10.17, 4.396, 10.17], [8.432, 2.448, 12.265], [5.194, 2.238, 12.433], [4.433, 6.752, 5.446], [5.133, 9.379, 5.942], [8.904, 0.132, 11.104], [4.856, 5.467, 9.686], [8.689, 4.973, 10.544], [8.207, 0.478, 14.571], [8.955, 9.348, 7.082], [2.398, 9.79, 11.806], [5.259, 4.156, 5.502], [10.455, 8.012, 12.074], [7.171, 10.044, 15.322], [0.821, 4.478, 15.424], [4.225, 1.295, 9.767], [8.369, 5.023, 12.133], [8.358, 6.497, 8.336], [4.568, 10.271, 13.954], [6.02, 1.172, 11.523], [3.85, 2.846, 11.727], [4.256, 7.725, 7.883], [8.703, 6.466, 9.908], [0.277, 6.602, 12.972], [6.817, 6.023, 8.26], [4.744, 1.375, 13.776], [8.928, 8.346, 12.357], [6.133, 9.597, 14.012], [5.765, 0.535, 9.705], [9.848, 2.943, 8.058], [9.446, 10.3, 8.296], [3.741, 9.64, 12.723], [4.066, 5.213, 5.88], [3.014, 1.987, 10.582], [5.896, 3.523, 7.912], [5.955, 1.586, 5.987], [10.474, 4.151, 5.769], [6.244, 3.152, 6.366], [1.408, 8.662, 8.119], [2.59, 8.597, 5.879], [10.284, 9.016, 6.157], [8.441, 7.936, 7.656], [7.741, 3.752, 12.934], [10.008, 1.826, 10.138], [6.064, 0.06, 6.6], [7.864, 3.404, 6.18], [1.165, 8.214, 6.586], [2.559, 4.74, 5.432], [1.379, 4.453, 7.935], [7.347, 1.231, 9.298], [2.177, 0.83, 11.388], [1.242, 4.994, 6.384], [0.971, 6.608, 6.415], [2.484, 6.604, 9.437], [9.663, 1.513, 11.739], [8.858, 0.763, 9.488], [6.149, 9.551, 10.311], [7.346, 4.204, 9.961], [9.262, 3.897, 6.844], [3.867, 6.323, 8.673], [2.676, 8.994, 10.426], [5.434, 0.229, 8.1], [4.122, 8.143, 6.285], [0.379, 7.771, 10.5], [6.134, 4.733, 8.973], [9.126, 5.378, 7.486], [7.634, 10.082, 6.443], [3.843, 5.244, 7.479], [4.487, 9.469, 17.176], [5.51, 7.703, 22.751], [5.508, 10.426, 22.558], [2.204, 9.158, 20.755], [9.009, 7.702, 22.75], [7.261, 5.216, 24.512], [5.538, 7.66, 20.077], [7.044, 6.384, 20.861], [9.012, 10.426, 22.558], [0.258, 2.776, 24.562], [9.009, 3.923, 24.139], [5.518, 0.428, 20.406], [8.903, 2.317, 20.03], [3.758, 5.217, 24.513], [9.007, 2.452, 22.75], [0.775, 0.077, 17.803], [3.758, 8.025, 24.565], [7.259, 2.775, 24.568], [8.894, 5.672, 20.046], [0.169, 8.99, 21.104], [6.148, 3.497, 12.902], [9.01, 9.172, 24.141], [0.26, 8.025, 24.564], [0.26, 10.467, 24.515], [6.908, 9.221, 20.479], [0.626, 4.073, 17.538], [4.057, 3.745, 16.939], [9.99, 4.024, 19.33], [8.896, 7.832, 19.444], [5.594, 8.156, 18.182], [0.25, 6.142, 20.887], [0.258, 5.217, 24.513], [2.01, 3.922, 24.139], [8.872, 7.54, 17.274], [7.763, 1.744, 18.363], [8.109, 5.813, 18.079], [7.259, 10.465, 24.515], [1.947, 7.653, 19.407], [8.355, 3.912, 14.439], [9.011, 5.176, 22.555], [3.524, 6.953, 16.874], [2.01, 10.425, 22.558], [5.51, 5.177, 22.556], [5.51, 2.452, 22.752], [3.732, 1.238, 21.022], [5.51, 3.923, 24.14], [7.259, 6.588, 23.039], [5.525, 2.468, 19.656], [0.102, 1.487, 13.005], [6.392, 4.048, 18.013], [2.01, 2.451, 22.75], [4.238, 9.219, 20.443], [3.759, 2.776, 24.565], [3.759, 1.336, 23.041], [2.11, 2.193, 20.242], [7.26, 8.024, 24.566], [2.008, 5.176, 22.556], [2.01, 9.172, 24.14], [3.751, 6.728, 21.011], [2.144, 5.339, 18.31], [0.258, 6.587, 23.038], [5.51, 9.173, 24.141], [0.258, 1.337, 23.04], [2.009, 7.703, 22.748], [3.759, 10.466, 24.516], [0.221, 1.911, 20.959], [3.189, 3.913, 20.43], [2.172, 5.68, 20.322], [3.92, 9.788, 15.32], [7.258, 1.337, 23.041], [3.759, 6.588, 23.038], [5.705, 4.295, 20.386], [9.269, 3.596, 16.837], [5.022, 5.735, 19.163], [4.884, 0.518, 18.423], [0.027, 8.74, 17.447], [1.481, 2.421, 18.358], [1.218, 7.334, 15.482], [1.833, 0.183, 19.62], [0.26, 1.139, 16.324], [8.881, 6.256, 15.573], [7.814, 8.794, 16.132], [2.448, 9.339, 17.452], [9.613, 1.973, 14.806], [7.434, 1.19, 20.962], [0.09, 6.239, 17.535], [6.753, 2.81, 16.018], [7.653, 4.483, 16.402], [9.538, 0.188, 19.27], [4.701, 5.349, 17.238], [0.114, 6.078, 14.77], [6.076, 5.655, 15.993], [7.706, 3.927, 20.48], [8.974, 9.426, 20.51], [6.15, 0.251, 16.407], [6.13, 2.058, 17.664], [1.73, 7.36, 17.467], [7.249, 9.624, 12.019]]}, "structure_after_r2SCAN": {"cell_angstrom": [10.5, 10.5, 30.0], "elements": "O Si Si O O O Si O O O O Si O Si Si O Si Si O O O Si Si O O O O O O O O O Si O O O Si Si O O O Si O O O O Si O Si O Si O O O O Si O O Si Si O O Si Si O O Si O Si O O O Hf O O Hf O O Hf O O O Hf Hf Hf O O Hf O O Hf O O Hf O O O Hf O O O O O O Hf Hf O O O O O O O O O O O Hf Hf O O O O O O Hf Hf O O Hf O O Hf Hf Hf O O O O Hf O Hf Hf Hf O O O O O O O O O O O Lu O O O Nb O Nb Nb O O Nb O Nb Nb Lu", "tags": "11011110011110101111101110110111100101000000001100000110011111001001000012212211222112212211122211111112211121121222122111212212221122222111122111111111111111111111111111", "positions_angstrom": [[1.856, 2.819, 9.745], [1.711, 8.013, 9.57], [0.545, 3.571, 9.033], [1.125, 9.106, 12.527], [10.171, 4.379, 10.19], [8.445, 2.469, 12.324], [5.151, 2.25, 12.397], [4.433, 6.752, 5.446], [5.133, 9.379, 5.942], [8.841, 0.124, 11.102], [4.86, 5.471, 9.694], [8.692, 4.972, 10.527], [8.139, 0.635, 14.687], [8.955, 9.348, 7.082], [2.41, 9.78, 11.762], [5.259, 4.156, 5.502], [10.469, 8.034, 12.028], [7.055, 10.176, 15.316], [0.555, 4.432, 15.337], [4.228, 1.281, 9.775], [8.361, 5.041, 12.123], [8.358, 6.497, 8.336], [4.512, 10.329, 13.895], [6.01, 1.166, 11.551], [3.816, 2.858, 11.686], [4.256, 7.725, 7.883], [8.711, 6.468, 9.909], [0.268, 6.572, 12.856], [6.817, 6.023, 8.26], [4.656, 1.434, 13.753], [8.959, 8.363, 12.4], [6.085, 9.7, 13.995], [5.763, 0.535, 9.683], [9.848, 2.943, 8.058], [9.446, 10.3, 8.296], [3.772, 9.644, 12.649], [4.066, 5.213, 5.88], [2.999, 1.972, 10.554], [5.896, 3.523, 7.912], [5.955, 1.586, 5.987], [10.474, 4.151, 5.769], [6.244, 3.152, 6.366], [1.408, 8.662, 8.119], [2.59, 8.597, 5.879], [10.284, 9.016, 6.157], [8.441, 7.936, 7.656], [7.677, 3.78, 12.888], [9.973, 1.812, 10.143], [6.064, 0.06, 6.6], [7.864, 3.404, 6.18], [1.165, 8.214, 6.586], [2.559, 4.74, 5.432], [1.379, 4.453, 7.935], [7.332, 1.248, 9.302], [2.166, 0.818, 11.366], [1.242, 4.994, 6.384], [0.971, 6.608, 6.415], [2.473, 6.586, 9.433], [9.622, 1.488, 11.726], [8.836, 0.756, 9.477], [6.142, 9.548, 10.286], [7.345, 4.204, 9.97], [9.262, 3.897, 6.844], [3.867, 6.323, 8.673], [2.697, 8.975, 10.399], [5.434, 0.229, 8.1], [4.122, 8.143, 6.285], [0.362, 7.818, 10.455], [6.134, 4.733, 8.973], [9.126, 5.378, 7.486], [7.634, 10.082, 6.443], [3.843, 5.244, 7.479], [4.292, 9.492, 17.089], [5.259, 7.798, 22.658], [5.257, 10.521, 22.465], [1.964, 9.24, 20.655], [8.758, 7.797, 22.657], [7.01, 5.311, 24.419], [5.313, 7.738, 20.0], [6.823, 6.48, 20.778], [8.761, 10.521, 22.465], [0.008, 2.871, 24.469], [8.758, 4.019, 24.046], [5.267, 0.516, 20.292], [8.662, 2.407, 19.909], [3.507, 5.312, 24.42], [8.756, 2.547, 22.657], [0.586, 0.128, 17.691], [3.507, 8.12, 24.472], [7.008, 2.87, 24.475], [8.676, 5.756, 19.938], [-0.079, 9.099, 21.033], [6.093, 3.53, 12.832], [8.76, 9.268, 24.048], [0.009, 8.12, 24.471], [0.009, 10.562, 24.422], [6.677, 9.314, 20.41], [0.415, 4.165, 17.449], [3.822, 3.928, 16.755], [9.784, 4.107, 19.282], [8.686, 7.935, 19.34], [5.443, 8.221, 18.119], [0.012, 6.244, 20.804], [0.007, 5.312, 24.42], [1.759, 4.018, 24.046], [8.686, 7.593, 17.164], [7.511, 1.841, 18.274], [7.88, 5.896, 17.993], [7.008, 10.56, 24.422], [1.695, 7.75, 19.327], [8.212, 3.985, 14.421], [8.76, 5.271, 22.462], [3.371, 7.112, 16.819], [1.759, 10.52, 22.465], [5.259, 5.272, 22.464], [5.259, 2.547, 22.659], [3.492, 1.319, 20.934], [5.259, 4.018, 24.046], [7.008, 6.683, 22.946], [5.265, 2.551, 19.548], [0.084, 1.419, 12.971], [6.141, 4.146, 17.929], [1.759, 2.546, 22.657], [4.001, 9.3, 20.329], [3.508, 2.871, 24.472], [3.508, 1.431, 22.948], [1.856, 2.265, 20.163], [7.009, 8.12, 24.474], [1.757, 5.272, 22.463], [1.759, 9.268, 24.047], [3.49, 6.828, 20.923], [1.969, 5.454, 18.192], [0.007, 6.682, 22.945], [5.259, 9.268, 24.048], [0.007, 1.432, 22.947], [1.758, 7.798, 22.655], [3.508, 10.562, 24.423], [-0.035, 1.963, 20.873], [2.903, 3.996, 20.353], [1.93, 5.776, 20.216], [3.812, 9.824, 15.232], [7.007, 1.432, 22.948], [3.508, 6.683, 22.946], [5.483, 4.365, 20.268], [9.033, 3.663, 16.84], [4.777, 5.815, 19.095], [4.625, 0.586, 18.324], [-0.155, 8.796, 17.318], [1.273, 2.546, 18.3], [1.042, 7.264, 15.414], [1.607, 0.257, 19.515], [0.204, 1.262, 16.241], [8.746, 6.344, 15.472], [7.633, 8.888, 16.104], [2.254, 9.404, 17.352], [9.6, 2.107, 14.702], [7.195, 1.298, 20.866], [-0.121, 6.302, 17.544], [6.487, 2.916, 15.928], [7.451, 4.556, 16.32], [9.316, 0.266, 19.133], [4.528, 5.478, 17.138], [-0.064, 6.059, 14.612], [5.924, 5.764, 15.906], [7.478, 4.02, 20.372], [8.736, 9.52, 20.385], [5.978, 0.339, 16.372], [5.883, 2.133, 17.555], [1.527, 7.434, 17.367], [7.202, 9.575, 11.996]]}, "run_times": ["melt and quench of 2 cells with the learned potential PET-MAD, 64 runs (170 atoms): 2,197 to 5,024 s each on 4 vCPUs (AMD EPYC, Intel Xeon).", "r²SCAN relaxation, 128 runs (170 atoms): 110 to 1,292 s each on 16 vCPUs (AMD EPYC, Intel Xeon).", "HSE06 single point, 4 runs (170 atoms): 473 to 808 s each on 16 vCPUs (AMD EPYC, Intel Xeon)."]}